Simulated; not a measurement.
{"formula": "K3Np(PO4)2", "space_group": "P2_1/m", "property": "electric field gradients and quadrupole couplings", "method": {"name": "r²SCAN+U (U = 1 eV on Np)", "program": "dft", "known_error": "In our tests on 74 crystals, none a known magnet or with a U, 83 quadrupole couplings lay typically 10% from the measured ones, but small ones can be far off, and in four salts with nearly degenerate d orbitals Fe's Mössbauer splittings were mostly 1.6 to 3 times too large."}, "notes": ["The gradients are for atoms at rest. Vzz is the tensor's principal value of largest size. A coupling is the size of eQVzz/h, for the isotope's tabulated quadrupole moment Q (Stone, IAEA, INDC(NDS)-0833, 2021). A site's number counts its element's sites in the structure's order.", "Spin–orbit coupling is left out, which can move the gradients at and beside Np. In our tests it moved some heavy elements' by next to nothing, and Bi's in Bi₂Se₃ by over half.", "The gradients are those of the magnetic state, whose order, uneven filling of the orbitals or slight distortion can give a site a gradient or an asymmetry that the structure's symmetry forbids. Where it makes a site's atoms differ, the largest is given. An NQR line leaves out the hyperfine field of that order, which would split it.", "The remaining notes are on the crystal's structure and ground state.", "The ground state's moments on neptunium are the spins alone, without the orbital moments that spin–orbit coupling brings. The real moments on neptunium, and their order, may be quite different, or they may vanish.", "With spin–orbit coupling a gap in r²SCAN+U is usually too narrow, so it needn't be nearer the real one than the gap without.", "r²SCAN+U can choose the wrong magnetic order, or give one to a crystal that really has none."], "caution": "The crystal's structure or ground state is in some doubt; see the notes after the results.", "values": {"sites": {"K1": {"Vzz_1e21_V_per_m2": -1.75, "asymmetry": 0.04, "Vzz_axis": "towards a neighbouring O", "isotope": "39K", "quadrupole_coupling_size_MHz": 2.56, "highest_NQR_line_MHz": 1.28}, "K2": {"Vzz_1e21_V_per_m2": 1.96, "asymmetry": 0.25, "Vzz_axis": "at 41° to its shortest bond (to O)", "isotope": "39K", "quadrupole_coupling_size_MHz": 2.86, "highest_NQR_line_MHz": 1.45}, "K3": {"Vzz_1e21_V_per_m2": -0.83, "asymmetry": 0.51, "Vzz_axis": "at 23° to its shortest bond (to O)", "isotope": "39K", "quadrupole_coupling_size_MHz": 1.21, "highest_NQR_line_MHz": 0.632}, "Np": {"Vzz_1e21_V_per_m2": null}, "P1": {"Vzz_1e21_V_per_m2": 0.29, "asymmetry": 0.14}, "P2": {"Vzz_1e21_V_per_m2": -1.9, "asymmetry": 0.26}, "O1": {"Vzz_1e21_V_per_m2": 7.25, "asymmetry": 0.3, "isotope": "17O", "quadrupole_coupling_size_MHz": 4.49, "highest_NQR_line_MHz": 1.32}, "O2": {"Vzz_1e21_V_per_m2": 7.11, "asymmetry": 0.1, "isotope": "17O", "quadrupole_coupling_size_MHz": 4.4, "highest_NQR_line_MHz": 1.32}, "O3": {"Vzz_1e21_V_per_m2": 9.05, "asymmetry": 0.03, "isotope": "17O", "quadrupole_coupling_size_MHz": 5.6, "highest_NQR_line_MHz": 1.68}, "O4": {"Vzz_1e21_V_per_m2": 7.69, "asymmetry": 0.03, "isotope": "17O", "quadrupole_coupling_size_MHz": 4.76, "highest_NQR_line_MHz": 1.43}, "O5": {"Vzz_1e21_V_per_m2": 7.65, "asymmetry": 0.22, "isotope": "17O", "quadrupole_coupling_size_MHz": 4.74, "highest_NQR_line_MHz": 1.41}, "O6": {"Vzz_1e21_V_per_m2": 8.62, "asymmetry": 0.1, "isotope": "17O", "quadrupole_coupling_size_MHz": 5.33, "highest_NQR_line_MHz": 1.6}}}, "structure": {"cell": {"a": 7.471, "b": 5.628, "c": 9.61, "beta": 90.81}, "sites": [["K", "2e", 0.0101, 0.25, 0.1907], ["K", "2e", 0.2983, 0.25, 0.9158], ["K", "2e", 0.8612, 0.25, 0.5944], ["Np", "2e", 0.5088, 0.25, 0.2928], ["P", "2e", 0.3001, 0.25, 0.5742], ["P", "2e", 0.7376, 0.25, 0.9153], ["O", "2e", 0.2181, 0.25, 0.4254], ["O", "2e", 0.5059, 0.25, 0.5604], ["O", "2e", 0.6823, 0.25, 0.0701], ["O", "2e", 0.9404, 0.25, 0.9005], ["O", "4f", 0.2398, 0.0257, 0.6535], ["O", "4f", 0.3427, 0.5263, 0.1561]], "relaxed_in": "r²SCAN+U (U = 1 eV on Np)", "starting_structure": "a guess, made by putting other elements into another crystal's structure, and relaxing or resizing it with learned potentials"}, "ground_state": {"method": "r²SCAN+U", "program": "dft", "energy_above_hull_meV_per_atom": 0, "magnetic_order": "ferromagnetic", "kind_of_order_is_decided_in_this_method": false}, "notes_on_the_results": {"notes": ["In 10²¹ V/m², Vzz comes out as −32.1 (asymmetry 0.56) at Np. That isn't given as a value, since the f shell may be partly filled, and this calculation can't be relied on for which of its orbitals are filled.", "The remaining notes are on the crystal's structure and ground state.", "The magnetic order is undecided, since the lowest states are too close to rank with confidence.", "The gap depends on the order: in r²SCAN+U and on the same k-points, another state, with opposed spins and no net moment, has a gap that is 0.08 eV wider.", "The electrons with a U may settle in several states, and this is the lowest that a search found in this cell."]}, "run_times": {"this_property": ["r²SCAN+U single point with electric field gradients (28 atoms, 96 k-points, spin-polarised): 47 s on 16 vCPUs (Intel Xeon)."]}}